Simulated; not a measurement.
{"formula": "Ce2SbO2", "space_group": "I4/mmm", "property": "band gap", "method": {"name": "HSE06, without phonons or spin–orbit coupling", "program": "dft", "known_error": "In our tests HSE06 left no gap in two magnets that are measured to have one of about 1 eV or more."}, "notes": ["The calculation keeps the crystal's symmetry, so it could miss a gap that needs orbitals or charges to order, or atoms to pair.", "The remaining notes are on the crystal's structure and ground state.", "r²SCAN leaves the 4f electron of trivalent Ce at the Fermi level, which can make an insulator a metal. A partly filled 4f shell has several states in r²SCAN, and a calculation can end in one that is up to 0.1 eV per atom above the lowest.", "Without a U, r²SCAN can turn an insulating oxide or halide with moments into a metal.", "r²SCAN can give a metal moments that are too large, or that the real one lacks, and can choose the wrong order."], "caution": "Some of these results are doubtful; see the notes after them.", "values": {"band_gap_eV": 0.0, "sizes_of_the_largest_moments_within_atomic_spheres_μB": {"Ce": 0.85, "Sb": 0.13}}, "structure": {"cell": {"a": 3.99, "c": 13.073}, "sites": [["Ce", "4e", 0, 0, 0.3431], ["Sb", "2a", 0, 0, 0], ["O", "4d", 0, 0.5, 0.25]], "relaxed_in": "r²SCAN", "starting_structure": "a calculated one from the Materials Project"}, "ground_state": {"method": "r²SCAN", "program": "dft", "energy_above_hull_meV_per_atom": 0, "band_gap_eV": 0.0, "band_gap_with_spin_orbit_eV": 0.0, "magnetic_order": "ferromagnetic", "kind_of_order_is_decided_in_this_method": false}, "notes_on_the_results": {"notes": ["Neither spin has a gap at the Fermi level in HSE06.", "HSE06's state is the lower of two that were found with the d or f orbitals filled differently, by 8 meV per atom.", "The remaining notes are on the crystal's structure and ground state.", "The magnetic order is undecided, since an order that lay near or below parallel spins in rougher runs has no final run on this structure.", "A distortion to a lower symmetry strains the crystal by up to 1.5% and shifts atoms by up to 0.03 Å, which is averaged out in the structure that is given."]}, "run_times": {"this_property": ["HSE06 single point with band energies, 2 runs (5 atoms, 135 k-points, bands at 17 k-points, spin-polarised): 6.8 to 31 min each on 16 vCPUs (AMD EPYC).", "PBEsol+U single point, 3 runs (5 atoms, 36 k-points, spin-polarised): 6 to 26 s each on 4 vCPUs (AMD EPYC), summing to 46 s.", "PBEsol+U search for the lowest filling of the orbitals (5 atoms, 36 k-points, spin-polarised, light settings): 11 s on 4 vCPUs (AMD EPYC).", "Together these used 10 vCPU-hours."]}}